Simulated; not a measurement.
{"formula": "SrTe3O8", "space_group": "P4_2/m", "property": "surface energy and band edges", "of": {"face": "(2 1 1)", "termination": "half a plane of O, with Te (out of TeO) at 0.19 Å, O (out of TeO) at 0.67 Å, half a plane of O at 0.79 Å and SrO at 1.11 Å beneath it as cut"}, "method": {"name": "r²SCAN on a slab, with HSE06 for the band edges that are marked so", "program": "dft", "known_error": "In our tests on ten faces, ionisation energies were on average 0.4 eV off in HSE06 and 0.8 in r²SCAN, and up to 1.1 and 1.7 too low (MgO), and seven faces' affinities 0.3 and 0.4 eV off on average, and up to 0.9 and 1.2; the surface energy is untested."}, "notes": ["The band edges are the crystal's own, and leave out the face's states in the gap.", "The cut isn't flat, but goes round some atoms.", "The cut breaks 8.7 Sr–O (2.53 to 3.11 Å) and 8.7 Te–O (1.93 to 2.09 Å) bonds per nm², for the two new faces together.", "The slab is bare and stoichiometric. A learned potential (PET-OMat) chose its cut and starting positions, from which r²SCAN relaxed it, with its middle held. A reconstruction may have been missed.", "The values leave out spin–orbit coupling.", "The remaining notes are on the crystal's structure and ground state.", "The gap in r²SCAN is typically 20 to 30% too narrow, by our tests."], "caution": "Some of these results are doubtful; see the notes after them.", "structure": {"cell": {"a": 6.87, "c": 6.776}, "sites": [["Sr", "2e", 0, 0, 0.25], ["Te", "2c", 0, 0.5, 0], ["Te", "4j", 0.436, 0.2169, 0], ["O", "4j", 0.119, 0.2453, 0], ["O", "4j", 0.3231, 0.9541, 0], ["O", "8k", 0.1852, 0.5901, 0.1947]], "relaxed_in": "r²SCAN", "starting_structure": "a measured one from the Crystallography Open Database", "slab": {"atoms": 144, "thickness_A": 16.8, "surface_cell": {"a": 9.65, "b": 11.85, "gamma": 89.4}}}, "values": {"surface_energy_J_per_m2": 0.7, "ionisation_energy_eV": 6.06, "electron_affinity_eV": 3.08, "ionisation_energy_hse06_eV": 6.53, "electron_affinity_hse06_eV": 2.81, "gap_at_face_eV": 2.8, "empty_surface_states_below_conduction_bottom_eV": 0.19, "tensile_surface_stress_averaged_over_directions_N_per_m": 0.2, "outer_atoms_move_out_from_slab_middle_A": {"O": -0.07}}, "ground_state": {"method": "r²SCAN", "program": "dft", "energy_above_hull_meV_per_atom": 0, "magnetic_order": "none"}, "notes_on_the_results": {"notes": ["Relaxing forms new Te–O bonds of 1.93 Å in place of severed ones.", "It moves O atoms by up to 1.3 Å, so the values are of a face that has rearranged, and may no longer end as it was cut."]}, "run_times": {"this_property": ["The learned potential PET-OMat, first guess at the structure, which DFT may not use (24 atoms): 14 s on 4 vCPUs (Intel Xeon).", "The learned potential PET-OMat, screening and relaxations of candidate slabs, 3 runs (at most 128 atoms): from 2.2 min (1 face) to 18 min (13 faces) on 16 vCPUs (AMD EPYC), summing to 26 min.", "r²SCAN relaxation in a fixed cell (96 atoms, 4 k-points, cell with vacuum, 9 steps): 1.7 min on 16 vCPUs (AMD EPYC).", "r²SCAN relaxation in a fixed cell (72 atoms, 6 k-points, cell with vacuum, 8 steps): 4 s on one H100 GPU.", "r²SCAN single point, 5 runs: from 24 s (24 atoms, 45 k-points) to 3.8 min (96 atoms, 6 k-points, cell with vacuum) on 4 vCPUs, summing to 7.9 min.", "r²SCAN relaxation in a fixed cell, 4 runs (cell with vacuum): from 63 s (96 atoms, 6 k-points, 9 steps) to 2.8 min (144 atoms, 6 k-points, 10 steps) on 16 vCPUs (AMD EPYC), summing to 7.7 min.", "r²SCAN single point, 12 runs: from 18 s (72 atoms, 4 k-points, cell with vacuum) to 7.8 min (144 atoms, 32 k-points, cell with vacuum) on 16 vCPUs (AMD EPYC), summing to 19 min.", "r²SCAN single point, 2 runs: 13 s (24 atoms, 36 k-points) and 32 s (48 atoms, 24 k-points) on 4 vCPUs (AMD EPYC).", "r²SCAN single point with band energies, 3 runs (cell with vacuum): from 1.8 min (120 atoms, 9 k-points, bands at 17 k-points) to 4.1 min (144 atoms, 6 k-points, bands at 14 k-points) on 16 vCPUs, summing to 9.5 min.", "r²SCAN single point with band energies, 2 runs (24 atoms, bands at 1 k-point): 9 s (3×3×3 k-mesh) and 10 s (36 k-points) on 4 vCPUs (AMD EPYC).", "HSE06 single point with band energies (24 atoms, 36 k-points, bands at 1 k-point): 28 s on 16 vCPUs (AMD EPYC).", "HSE06 single point, 3 runs (cell with vacuum): from 93 s (72 atoms, 4 k-points) to 4.5 min (96 atoms, 4 k-points) on 16 vCPUs, summing to 7.7 min.", "Together these used 20 vCPU-hours and 4 s of an H100.", "These runs were for 4 cuts of its faces together."]}}